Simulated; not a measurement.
{"formula": "Ba2RhIrO6", "space_group": "C2/m", "property": "orbital make-up of the electronic states", "method": {"name": "r²SCAN, with Löwdin's projections of the states", "program": "our DFT code", "known_error": "In our tests on 61 crystals, our DFT code and VASP agreed within 0.05 eV on a centre and 1 point on a share nine times in ten, but another choice of orbitals often changes a share by 10 to 60% of itself, and typically moves a centre by 0.1 eV, or by 0.3 for an early metal's d and 0.7 for a metal's p."}, "notes": ["Our DFT code projects the states on free atoms' orbitals, made orthogonal by Löwdin's method, and our own script averages over energy, so counts and shares are approximate.", "A shell's centre is the mean energy of the middle 80% of its filled states, over all its element's atoms, and its marks are the means around their 10% and 90% points. Its count includes its share of the bonds, so a formally empty shell has one too.", "What a shell has below the lowest energy that is counted, as in the 2s bands of N, O and F, is left out, so its count can be short.", "Energies are from the valence-band top, and states are counted down to −12 eV, or −17 for Ba 5p. A shell may have gaps between its marks, so its centre is a mean and needn't be a level. Weight in a distant band can pull a mark far out, and the centre too.", "The shares of the highest filled and the lowest empty state are means over any states that are degenerate with them. Those within 0.3 eV can differ, since a flatter band nearby can outweigh that state.", "The rest of the states lies in shells that aren't named, such as most elements' outer s, or in no orbital, as between the atoms. Most metals' empty p shells aren't projected on, so their neighbours' counts and shares take in part of that weight.", "The empty d shell of Ba is projected on for the shares, and not for the counts.", "The d shell of Ba is wide enough to take in part of the neighbours' states, so its weight in the filled states can be too high.", "These states are calculated without spin–orbit coupling, which would split Ba 5p and Ir 5d, and could mix or swap the make-up of the band edges.", "The remaining notes are on the crystal's structure and ground state.", "The magnetic orders were compared without spin–orbit coupling, which is strong on Ir, and can change which is lowest.", "r²SCAN can choose the wrong magnetic order, or give one to a crystal that really has none."], "caution": "The crystal's structure or ground state is in some doubt; see the notes after the results.", "structure": {"cell": {"a": 9.932, "b": 5.782, "c": 10.352, "beta": 111.31}, "sites": [["Ba", "4i", 0.1275, 0, 0.3777], ["Ba", "4i", 0.2804, 0, 0.8577], ["Rh", "4i", 0.4155, 0, 0.2264], ["Ir", "2a", 0, 0, 0], ["Ir", "2d", 0, 0.5, 0.5], ["O", "4i", 0.2142, 0, 0.0783], ["O", "4i", 0.3844, 0, 0.619], ["O", "8j", 0.005, 0.2382, 0.8642], ["O", "8j", 0.1205, 0.2704, 0.6406]], "relaxed_in": "r²SCAN", "starting_structure": "a calculated one from the Alexandria database"}, "values": {"filled_shells": {"Ba 5p": {"electrons_per_atom": 5.9, "centre_eV": -11.82, "lower_mark_eV": -12.2, "upper_mark_eV": -10.2}, "Rh 4d": {"electrons_per_atom": 7.2, "centre_eV": -3.14, "lower_mark_eV": -6.5, "upper_mark_eV": -0.5}, "Ir 5d": {"electrons_per_atom": 6.5, "centre_eV": -4.36, "lower_mark_eV": -7.1, "upper_mark_eV": -0.4}, "O 2p": {"electrons_per_atom": 5.0, "centre_eV": -3.84, "lower_mark_eV": -6.6, "upper_mark_eV": -1.3}}, "shares_within_0.3_eV_of_the_valence_band_top_percent": {"O 2p": 40, "Ir 5d": 32, "Rh 4d": 21, "Ba 5d": 3, "the rest": 3}, "shares_within_0.3_eV_of_the_conduction_band_bottom_percent": {"Ir 5d": 43, "O 2p": 35, "Rh 4d": 18, "Ba 5d": 2, "the rest": 2}, "shares_of_the_highest_filled_state_percent": {"Ir 5d": 40, "O 2p": 34, "Rh 4d": 18, "Ba 5d": 3, "the rest": 5}, "shares_of_the_lowest_empty_state_percent": {"Ir 5d": 45, "O 2p": 37, "Rh 4d": 11, "Ba 5d": 4, "the rest": 3}}, "ground_state": {"method": "r²SCAN", "program": "our DFT code", "energy_above_hull_meV_per_atom": 3, "magnetic_order": "antiferromagnetic"}, "notes_on_the_results": {"notes": ["The highest energy at which Ba 5p holds most of the states is −11.33 eV, and the next band begins 3.65 eV above that.", "The remaining notes are on the crystal's structure and ground state.", "The crystal's relaxation began in space group R-3m with 20 atoms in the primitive cell, and didn't keep that symmetry.", "Against the structure on which the magnetic orders were first compared, the lowest one's relaxation strains the crystal by up to 2.4% and shifts atoms by up to 0.48 Å.", "Without a U, the gap in r²SCAN of a compound with moments on an open d shell can be several times too narrow."]}, "run_times": {"this_property": ["Our DFT code, r²SCAN single point with density of states, 2 runs (40 atoms, 96 k-points, 360-point k-mesh for the density of states, spin-polarised): 4.7 to 6.2 min each on 16 vCPUs (AMD EPYC).", "Of these, the runs added for the analysis of the shells (methods run: r²SCAN) used 74 vCPU-minutes.", "Of these, the runs added for the analysis of the band edges (methods run: r²SCAN) used 99 vCPU-minutes.", "A calculation may also rest on runs that weren't added for it."]}}